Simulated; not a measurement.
{"formula": "LaMoN3", "space_group": "R3c", "property": "surface energy and band edges", "of": {"face": "(1 0 -1 1)", "terminations": ["half a plane of N, with La at 0.10 Å, N at 0.23 Å and Mo at 1.28 Å beneath it as cut", "half a plane of N, with N at 0.26 Å and Mo at 1.05 Å beneath it as cut"]}, "method": {"name": "r²SCAN on a slab", "program": "dft"}, "notes": ["The cut leaves half of one plane on each side, and a face that ends in a whole plane can have very different values.", "The cut breaks 31.9 La–N (2.57 to 3.16 Å) and 10.6 Mo–N (1.85 to 2.27 Å) bonds per nm², for the two new faces together.", "The slab's two sides differ, so its energy and stress are their means, and any pair of numbers is in the order of the terminations.", "The slab is bare and stoichiometric. A learned potential (PET-OMat) chose its cut.", "The remaining notes are on the crystal's structure and ground state.", "The gap in r²SCAN is typically 20 to 30% too narrow, by our tests."], "caution": "Some of these results are doubtful; see the notes after them.", "structure": {"cell": {"a": 5.694, "c": 14.031}, "sites": [["La", "6a", 0, 0, 0], ["Mo", "6a", 0, 0, 0.247], ["N", "18b", 0.1147, 0.335, 0.3561]], "relaxed_in": "r²SCAN", "starting_structure": "a calculated one from the Materials Project", "slab": {"atoms": 100, "thickness_A": 23.3, "surface_cell": {"a": 5.72, "b": 9.88, "gamma": 90.3}}}, "values": {"mean_surface_energy_J_per_m2": null, "ionisation_energy_eV": null, "electron_affinity_eV": null}, "ground_state": {"method": "r²SCAN", "program": "dft", "energy_above_hull_meV_per_atom": 0, "magnetic_order": "none"}, "notes_on_the_results": {"notes": ["As cut, the slab has an electric field inside, from a polar cut or from charge that passes between its sides, and it wasn't relaxed. Another termination of this face needn't have one. Such a field tilts a slab's levels, and makes its energy depend on its thickness. So its figures are unreliable, and none is given as a value."], "on_the_method": {"known_error": "None applies, since it gives no value."}}, "run_times": {"this_property": ["The learned potential PET-OMat, first guess at the structure, which DFT may not use (10 atoms): 9 s on 4 vCPUs (AMD EPYC).", "The learned potential PET-OMat, screening and relaxations of candidate slabs, 4 runs (at most 128 atoms): from 91 s (1 face) to 9.2 min (13 faces) on 16 vCPUs, summing to 14 min.", "r²SCAN relaxation in a fixed cell, 5 runs (cell with vacuum): from 28 s (40 atoms, 6 k-points, 7 steps) to 9.7 min (100 atoms, 28 k-points, 11 steps) on 16 vCPUs (AMD EPYC), summing to 15 min.", "r²SCAN single point, 20 runs: from 13 s (50 atoms, 16 k-points, cell with vacuum) to 6.8 min (100 atoms, 60 k-points, cell with vacuum) on 16 vCPUs, summing to 41 min.", "r²SCAN single point, 7 runs: from 12 s (10 atoms, 96 k-points) to 39 s (20 atoms, 72 k-points) on 4 vCPUs (AMD EPYC), summing to 2.6 min.", "r²SCAN single point with band energies (60 atoms, 12 k-points, bands at 29 k-points, cell with vacuum): 86 s on 16 vCPUs (AMD EPYC).", "r²SCAN single point with band energies, 2 runs (10 atoms, bands at 1 k-point): 8 s (4×4×4 k-mesh) and 9 s (5×5×5 k-mesh) on 4 vCPUs (AMD EPYC).", "HSE06 single point with band energies (10 atoms, 5×5×5 k-mesh, bands at 5 k-points): 29 s on 16 vCPUs (AMD EPYC).", "HSE06 single point, 2 runs (cell with vacuum): 68 s (40 atoms, 6 k-points) and 4.4 min (60 atoms, 12 k-points) on 16 vCPUs (AMD EPYC).", "Together these used 21 vCPU-hours.", "These runs were for 6 cuts of its faces together."]}}